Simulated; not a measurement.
{"formula": "PdAgZn14", "space_group": "P4/mmm", "property": "optical response and colour of a metal", "method": {"name": "r²SCAN", "program": "dft", "known_error": "In our tests on 21 metals, its reflectance near 633 nm missed the measured one by 4 percentage points in the median, but by 19 to 28 in copper, TiN and AuAl₂, and in an earlier test by 38 in VN."}, "notes": ["The spectrum is that of independent particles, without local fields or spin–orbit coupling. The free electrons' damping isn't calculated, but taken as 0.1 eV. The transitions between bands are smeared by 0.1 eV, and their lifetimes, which would smooth peaks and dips, are left out.", "A reflectance is a flat surface's at normal incidence, and the colour is that of its mirror reflection in daylight. They and ε are means over polarisations. The film is free-standing and has that mean ε, and the sunlight is AM1.5G. The sphere is far smaller than the wavelength, and a value for a range is a mean over photon energy.", "The lowest plasmon is taken as the first energy at which ε₁ rises through zero with an ε₂ under 2, or under 5 if that zero is sharp. The strongest peak of energy loss can lie far higher. Over 8 eV ε₁ often grazes zero, so the plasmon can be many eV wide, and another zero could have counted. Its energy hasn't been tested against measurement."], "values": {"unscreened_plasma_energy_of_free_electrons_eV": 7.74, "least_unscreened_plasma_energy_over_polarisations_eV": 7.24, "polarisation_of_plasmon_and_onset": "none, as they are those of the mean ε", "lowest_plasmon_eV": 11.88, "interband_onset_eV": null, "reflectance_percent": {"450 nm": 72, "550 nm": 81, "633 nm": 81, "650 nm": 81}, "permittivity_at_633_nm": {"ε1": -28, "ε2": 21}, "interband_ε2": {"0.5 eV": 80, "0.75 eV": 58, "1 eV": 50, "1.25 eV": 43, "1.5 eV": 34, "2 eV": 19, "3 eV": 11, "5 eV": 3.5}, "plasmonic_quality_−ε1/ε2_at_633_nm": 1.4, "colour_CIELAB": {"L*": 92, "a*": -1, "b*": 6, "C*": 6}, "sunlight_absorbed_by_an_opaque_piece_percent": 19, "daylight_through_a_10_nm_film_percent": 18, "width_of_hyperbolic_range_eV": 0.0, "absorption_of_a_small_sphere_in_water_um2_per_um3": {"400 to 700 nm": 10, "700 to 1350 nm": 1.9}, "mean_interband_ε2_from_800_to_2500_nm": 50}, "structure": {"cell": {"a": 5.436, "c": 7.675}, "sites": [["Pd", "1a", 0, 0, 0], ["Ag", "1c", 0.5, 0.5, 0], ["Zn", "1b", 0, 0, 0.5], ["Zn", "1d", 0.5, 0.5, 0.5], ["Zn", "2e", 0, 0.5, 0.5], ["Zn", "2f", 0, 0.5, 0], ["Zn", "8r", 0.2472, 0.2472, 0.2559]], "relaxed_in": "r²SCAN", "starting_structure": "a calculated one from the Alexandria database"}, "ground_state": {"method": "r²SCAN", "program": "dft", "energy_above_hull_meV_per_atom": 46, "magnetic_order": "none"}, "notes_on_the_results": {"notes": ["The free electrons' plasma energy is 7.74 eV (8.0 across c and 7.2 along c). With the transitions between bands, the lowest plasmon lies at 11.88 eV, where the mean ε₁ rises through zero and ε₂, with the free electrons' part, is 1.1.", "The mean ε₂ of the transitions between bands is already over 1 at 0.3 eV, the lowest energy that is looked at, so no onset is given. A clear window, in which it stays under 1 just above the plasmon, is looked for only where the plasmon lies under 5 eV.", "At 633 nm, depending on the polarisation, it reflects 83% across c and 79% along c, a contrast of 3 points by the unrounded values.", "The absorption of a small sphere of it in water has no strong, clear peak between 0.5 and 5 eV, but rises to 96 μm² per μm³ by 5 eV. The sphere's plasmon needs ε₁ near −3.5 and a small ε₂."]}, "run_times": {"this_property": ["r²SCAN single point with independent-particle optics (16 atoms, 256 k-points, 180 bands, k·p interpolation between the k-points): 2.9 min on 4 vCPUs (Intel Xeon)."]}}